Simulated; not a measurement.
{"formula": "K2Li14Pb3O14", "space_group": "Immm", "property": "Bader charges", "method": {"name": "r²SCAN, with Bader's analysis of the density", "program": "our DFT code", "known_error": "In our tests on over 100 crystals, our DFT code's and VASP's mean charges of an element differed by 0.01 e in the median, and by about 0.3 e at most, in perchlorates, where our DFT code's match a calculation with all the electrons."}, "notes": ["Sites are numbered by element in the order of the structure's list, and are given only where an element's atoms differ by 0.05 e or more.", "A Bader charge is not an oxidation state: in a salt it's usually smaller, and in an alloy it also counts how the atoms share the space.", "Our own script averages the atoms' charges, and gives any maximum of the density on a bond between two like atoms of a non-metal or metalloid to those atoms.", "The values leave out spin–orbit coupling.", "The remaining notes are on the crystal's structure and ground state.", "The gap in r²SCAN is typically 20 to 30% too narrow, by our tests."], "values": {"mean_charges_e": {"K": 0.85, "Li": 0.88, "Pb": 2.03, "O": -1.44}, "charges_of_unlike_sites_e": {"O1": -1.48, "O2": -1.39, "O3": -1.46, "O4": -1.44}, "mean_basin_volumes_Å3": {"K": 21.2, "Li": 3.0, "Pb": 14.0, "O": 17.3}}, "structure": {"cell": {"a": 7.247, "b": 7.946, "c": 12.783}, "sites": [["K", "4e", 0.2548, 0, 0], ["Li", "4g", 0, 0.3422, 0], ["Li", "8l", 0, 0.3553, 0.2699], ["Li", "16o", 0.2271, 0.3432, 0.1341], ["Pb", "2c", 0.5, 0.5, 0], ["Pb", "4i", 0, 0, 0.2277], ["O", "4f", 0.2044, 0.5, 0], ["O", "8l", 0, 0.1873, 0.3728], ["O", "8l", 0, 0.2162, 0.127], ["O", "8m", 0.292, 0, 0.2494]], "relaxed_in": "r²SCAN", "starting_structure": "a calculated one from the Materials Project"}, "ground_state": {"method": "r²SCAN", "program": "our DFT code", "energy_above_hull_meV_per_atom": 0, "magnetic_order": "none"}, "run_times": {"this_property": ["Our DFT code, r²SCAN single point with Bader charges (33 atoms, 5×5×5 k-mesh): 13 s on 16 vCPUs (AMD EPYC)."]}}